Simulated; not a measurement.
{"formula": "Fe7Si4O16", "space_group": "P2_1/c", "property": "Bader charges", "method": {"name": "r²SCAN+U (U = 2.5 eV on Fe), with Bader's analysis of the density", "program": "our DFT code", "known_error": "In our tests on over 100 crystals, our DFT code's and VASP's mean charges of an element differed by 0.01 e in the median, and by about 0.3 e at most, in perchlorates, where our DFT code's match a calculation with all the electrons."}, "notes": ["Sites are numbered by element in the order of the structure's list, and are given only where an element's atoms differ by 0.05 e or more.", "A Bader charge is not an oxidation state: in a salt it's usually smaller, and in an alloy it also counts how the atoms share the space.", "Our own script averages the atoms' charges, and gives any maximum of the density on a bond between two like atoms of a non-metal or metalloid to those atoms.", "The remaining notes are on the crystal's structure and ground state.", "In our tests on oxides, the gap in r²SCAN with a U missed measured ones by 0.5 eV on average, and was about as often too wide as too narrow.", "r²SCAN+U can choose the wrong magnetic order, or give one to a crystal that really has none."], "structure": {"cell": {"a": 11.859, "b": 4.844, "c": 10.32, "beta": 90.85}, "sites": [["Fe", "2a", 0, 0, 0], ["Fe", "4e", 0.1262, 0.0182, 0.2807], ["Fe", "4e", 0.2648, 0.5026, 0.5047], ["Fe", "4e", 0.3809, 0.501, 0.2271], ["Si", "4e", 0.1299, 0.5687, 0.0976], ["Si", "4e", 0.3795, 0.0611, 0.4034], ["O", "4e", 0.0215, 0.7094, 0.1682], ["O", "4e", 0.129, 0.2333, 0.0913], ["O", "4e", 0.1289, 0.7102, 0.9529], ["O", "4e", 0.2408, 0.7099, 0.1692], ["O", "4e", 0.2731, 0.2262, 0.3306], ["O", "4e", 0.371, 0.7302, 0.3932], ["O", "4e", 0.3737, 0.1724, 0.5526], ["O", "4e", 0.4815, 0.1987, 0.3198]], "relaxed_in": "r²SCAN+U (U = 2.5 eV on Fe)", "starting_structure": "a calculated one from the Materials Project"}, "values": {"mean_charges_e": {"Fe": 1.64, "Si": 3.3, "O": -1.54}, "charges_of_unlike_sites_e": {"Fe1": 1.48, "Fe2": 1.51, "Fe3": 1.49, "Fe4": 1.99, "O1": -1.57, "O2": -1.58, "O3": -1.56, "O4": -1.54, "O5": -1.53, "O6": -1.54, "O7": -1.52, "O8": -1.49}, "mean_basin_volumes_Å3": {"Fe": 9.4, "Si": 2.8, "O": 13.7}}, "ground_state": {"method": "r²SCAN+U", "program": "our DFT code", "energy_above_hull_meV_per_atom": 19, "magnetic_order": "antiferromagnetic"}, "run_times": {"this_property": ["Our DFT code, r²SCAN+U single point with Bader charges (54 atoms, 72 k-points, spin-polarised): 4.3 min on 16 vCPUs (AMD EPYC)."]}}